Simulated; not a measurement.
{"formula": "BaNd2ZnO5", "space_group": "I4/mcm", "property": "relaxed structure and ground state", "method": {"name": "LDA", "program": "our DFT code", "in_general": "The crystal is relaxed with density functional theory in our DFT code, a plane-wave PAW code, using LDA, the local density approximation, with spin. DFT starts from a learned potential's guess (PET-MAD or PET-OMat) where that lies near the starting structure, and from the starting structure too where the guess goes far. A few collinear magnetic orders are tried wherever a moment survives, and the relaxation keeps the starting symmetry unless such an order lowers it. All this is at 0 K, for perfectly ordered crystals, without zero-point energy, spin–orbit coupling, a Hubbard U or long-range dispersion forces.", "caveats": ["Holding 4f in the core can leave false steps in formation energy against La and Lu, which keep it in the valence. We haven't measured them in LDA. A frozen 4f shell overstates the lanthanides' contraction. In our r²SCAN tests against measured cells, insulators' volumes were typically 2% too large with Pr or Nd and 1 to 2% too small with Dy to Tm, against 0.5% too large with Y, La or Lu.", "Its PAW files were made for PBE, and in tests two programs' LDA formation energies typically differed by 0.01 eV per atom, and by 0.02 in oxides.", "Our PAW files hold the 4f electrons of Nd in the core, as those of a trivalent ion, so its 4f moments and levels are left out unless a method treats that shell by name."]}, "notes": ["Nd is calculated as trivalent, with its 4f electrons held in the core, so their moment and levels are left out. Its PAW file is pslibrary's, regenerated by Quantum ESPRESSO 7.5's atomic code with an added f projector that was set by agreement with VASP.", "Holding 4f in the core can leave false steps in formation energy against La and Lu, which keep it in the valence. We haven't measured them in LDA. A frozen 4f shell overstates the lanthanides' contraction. In our r²SCAN tests against measured cells, insulators' volumes were typically 2% too large with Pr or Nd and 1 to 2% too small with Dy to Tm, against 0.5% too large with Y, La or Lu."], "values": {"volume_Å3_per_atom": 13.98, "density_g_per_cm3": 7.54, "formation_energy_eV_per_atom": -3.092, "band_gap_eV": 2.89, "least_direct_gap_eV": 3.18, "magnetic_order_without_4f_moments": "none"}, "structure": {"cell": {"a": 6.653, "c": 11.371}, "sites": [["Ba", "4a", 0, 0, 0.25], ["Nd", "8h", 0.1711, 0.6711, 0], ["Zn", "4b", 0, 0.5, 0.25], ["O", "4c", 0, 0, 0], ["O", "16l", 0.145, 0.645, 0.3685]], "relaxed_in": "LDA", "starting_structure": "a measured one from the Crystallography Open Database", "before_relaxation": {"space_group": "I4/mcm", "cell": {"a": 6.775, "c": 11.548}, "sites": [["Ba", "4a", 0, 0, 0.25], ["Nd", "8h", 0.174, 0.674, 0], ["Zn", "4b", 0, 0.5, 0.25], ["O", "4c", 0, 0, 0], ["O", "16l", 0.146, 0.646, 0.369]]}}, "measured": ["Measured at an unlisted temperature: a = 6.775 Å and c = 11.548 Å (Müller-Buschbaum and Sonne, Journal of the Less Common Metals, 1990; COD 2002509). The relaxed volume is 5.0% smaller. In the measured cell, the relaxed fractional coordinates put every atom within 0.03 Å of its measured place."], "notes_on_the_results": {"notes": ["Relaxed BaNd₂ZnO₅: space group I4/mcm, 18 atoms in the primitive cell, 13.98 Å³ per atom, 7.54 g/cm³", "Neighbours: Ba has 10 O (2 at 2.84 and 8 at 2.88 Å). Nd has 8 O (2 at 2.29, 2 at 2.47 and 4 at 2.59 Å) and 1 Nd at 3.22 Å. Zn has 4 O at 1.92 Å [ZnO₄ tetrahedron, angles 91 to 120°]. O1 has 4 Nd at 2.47 Å and 2 Ba at 2.84 Å. O2 has 1 Zn at 1.92 Å, 3 Nd (1 at 2.29 and 2 at 2.59 Å) and 2 Ba at 2.88 Å. The shortest Nd–Zn distance is 3.27 Å, Ba–Zn 3.33 Å and Ba–Nd 3.76 Å.", "Formation energy: −3.092 eV per atom, from bcc Ba (space group Im-3m), double hcp Nd (space group P6_3/mmc), hcp Zn (space group P6_3/mmc) and O₂ molecules.", "Magnetism: no moments survive from a start with parallel spins. Nd's 4f moment is left out, since its 4f electrons are held in the core.", "Band gap (LDA): 2.89 eV, indirect, from Γ to the zone-boundary point k = (0, 0, 1). The least direct gap is 3.18 eV, at the zone-boundary point k = (0, 0, 1). Here k is in the reciprocal axes of the conventional cell."]}, "run_times": {"this_calculation": ["The learned potential PET-OMat, first guess at the structure, which DFT may not use (18 atoms): 9 s on 4 vCPUs (AMD EPYC).", "Our DFT code, LDA single point, 2 runs (18 atoms): 6 s (144 k-points) and 9 s (36 k-points, spin-polarised) on 4 vCPUs (AMD EPYC).", "Our DFT code, LDA relaxation (18 atoms, 36 k-points, 7 steps): 21 s on 4 vCPUs (AMD EPYC).", "Our DFT code, LDA single point with band energies, 2 runs (18 atoms, 36 k-points): 4 s (bands at 7 k-points) and 11 s (bands at 42 k-points) on 4 vCPUs (AMD EPYC).", "Together these used 4.0 vCPU-minutes."]}}